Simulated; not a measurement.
{"formula": "Na3CoIn3O8", "space_group": "R-3m", "property": "relaxed structure and formation energy", "method": {"name": "r²SCAN+U (U = 2.3 eV on Co)", "program": "dft", "known_error": "On oxides and halides with a U in our tests, it missed measured formation enthalpies by 0.03 eV per atom and volumes by 1% on average. Its competing phases and elements may have used any of our builds. Put on one zero, their energies agreed within 0.13 meV per atom in nine of ten, but about one magnetic run in fifty ended in another state."}, "notes": ["A learned potential took the relaxation's first steps, and DFT finished it. No distortion of lower symmetry was looked for, except any that an order of spins or orbitals brings, so the crystal may be unstable against one.", "The hull is built from a list of measured and predicted phases of these elements, in the same method. Most of those were relaxed by a learned potential and then loosely by DFT, which in a few left the potential's cell as it was.", "The energies of the metals with a U, and of O₂, F₂ and Cl₂, each have a shift that is fitted to measured formation enthalpies.", "A label such as O1 counts that element's sites, in the structure's order.", "The formation energy is relative to bcc Na, Co's fitted energy, tetragonal In and O₂'s fitted energy.", "Our list of phases has no other structure of this formula, so none was compared.", "In our tests on oxides, the gap in r²SCAN with a U missed measured ones by 0.5 eV on average, and was about as often too wide as too narrow.", "r²SCAN+U can choose the wrong magnetic order, or give one to a crystal that really has none."], "caution": "Some of these results are doubtful; see the notes after them.", "values": {"formation_energy_eV_per_atom": -1.726, "energy_above_hull_meV_per_atom": 51, "band_gap_eV": 1.55, "gap_is_direct": false, "least_direct_gap_eV": 1.76, "density_g_per_cm3": 5.32, "volume_Å3_per_atom": 12.5, "magnetic_order": "ferromagnetic", "kind_of_order_is_decided_in_this_method": false, "net_moment_μB_per_formula_unit": 1.0, "dimensions_of_bonding": 3, "is_polar": false, "nearest_neighbours_Å": {"Co–O": 1.93, "In–O": 2.16, "Na–O": 2.39}, "neighbours": {"Na": "6 O (2 at 2.39 and 4 at 2.40 Å) [NaO₆ octahedron, angles 72 to 108°]", "Co": "6 O at 1.93 Å [CoO₆ octahedron, angles 87 to 93°]", "In": "6 O (2 at 2.16 and 4 at 2.20 Å) [InO₆ octahedron, angles 74 to 106°]", "O1": "3 In at 2.16 Å and 3 Na at 2.39 Å", "O2": "1 Co at 1.93 Å, 2 In at 2.20 Å and 2 Na at 2.40 Å"}, "shortest_distances_of_other_pairs_Å": {"Na–Na": 3.16, "Co–In": 3.16, "In–In": 3.16, "Na–Co": 3.27, "Na–In": 3.27}, "lowest_mixture_of_other_formulas": [{"formula": "NaInO2", "space_group": "R-3m", "share_of_atoms": 0.6, "formation_energy_eV_per_atom": -1.954, "structure_is_from": "the Materials Project"}, {"formula": "Na3Co4O8", "space_group": "Fmm2", "share_of_atoms": 0.25, "formation_energy_eV_per_atom": -1.446, "structure_is_from": "the Materials Project"}, {"formula": "In2O3", "space_group": "Ia-3", "share_of_atoms": 0.125, "formation_energy_eV_per_atom": -1.94, "structure_is_from": "the Materials Project"}, {"formula": "O2", "share_of_atoms": 0.025}], "energy_above_that_mixture_meV_per_atom": 51}, "structure": {"cell": {"a": 6.316, "c": 16.278}, "sites": [["Na", "9d", 0.5, 0, 0.5], ["Co", "3a", 0, 0, 0], ["In", "9e", 0.5, 0, 0], ["O", "6c", 0, 0, 0.262], ["O", "18h", 0.1481, 0.8519, 0.0646]], "relaxed_in": "r²SCAN+U (U = 2.3 eV on Co)", "before_relaxation": {"source": "a calculated one from the Alexandria database", "space_group": "R-3m", "cell": {"a": 6.394, "c": 16.588}, "sites": [["Na", "9d", 0.5, 0, 0.5], ["Co", "3a", 0, 0, 0], ["In", "9e", 0.5, 0, 0], ["O", "6c", 0, 0, 0.262], ["O", "18h", 0.1477, 0.8523, 0.0643]]}}, "notes_on_the_results": {"notes": ["Another state ties with parallel spins, which are shown by convention.", "The lowest orders that were compared lie within 1 meV per magnetic atom of each other, so in this method the crystal would order only below about 10 K, if at all, unless other pairs of spins couple more strongly.", "Through its 6 O, Na shares edges with 4 Na, 2 Co and 4 In, and corners with 6 In. Through its 6 O, Co shares edges with 6 Na and 6 In. Through its 6 O, In shares edges with 4 Na, 2 Co and 4 In, and corners with 6 Na.", "The magnetic order is undecided, since the lowest states are too close to rank with confidence.", "The gap depends on the order: in r²SCAN+U and on the same k-points, another state, with opposed spins and no net moment, has a gap that is 0.17 eV wider.", "Occupations of the d shells' natural orbitals, out of 1 for each spin, with U = 2.3 eV on Co: Co, majority 1.00 × 3, 0.58 × 2 and minority 1.00 × 2, 0.40 × 2, 0.13.", "The electrons with a U may settle in several states, and this is the lowest that a search found in this cell.", "The band gap runs from the top of the valence bands at the zone-boundary point k = (0, 0, 1.5) in the minority spin to the bottom of the conduction bands at the zone-boundary point k = (0, 0.5, 1) in the other. The least direct gap within one spin lies at the zone-boundary point k = (0, 0.5, 1). Here k is in the reciprocal axes of the conventional cell."]}, "run_times": {"relaxation_and_ground_state": ["The learned potential PET-OMat, first guess at the structure, which DFT may not use (15 atoms): 9 s on 4 vCPUs (Intel Xeon).", "r²SCAN+U single point, 16 runs: from 6 s (15 atoms, 50 k-points, light settings) to 36 s (15 atoms, 6×6×6 k-mesh, spin-polarised) on 4 vCPUs (Intel Xeon), summing to 4.2 min.", "r²SCAN+U single point, 6 runs (30 atoms, spin-polarised): from 5 s (32 k-points, light settings) to 12 s (108 k-points) on 16 vCPUs, summing to 50 s.", "r²SCAN+U relaxation, 3 runs (15 atoms, spin-polarised): from 6 s (100 k-points, 6 steps) to 14 s (108 k-points, 7 steps) on 16 vCPUs, summing to 30 s.", "r²SCAN+U search for the lowest filling of the orbitals, 2 runs (15 atoms, 16 k-points, spin-polarised, light settings): 15 to 40 s each on 4 vCPUs (Intel Xeon).", "r²SCAN+U single point with band energies, 3 runs (15 atoms, 6×6×6 k-mesh, spin-polarised): from 7 s (bands at 31 k-points) to 10 s (bands at 60 k-points) on 16 vCPUs (AMD EPYC), summing to 24 s.", "Together these used 49 vCPU-minutes."]}}